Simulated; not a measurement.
{"formula": "CuS2Cl", "space_group": "P2_1/c", "property": "refractive index and optical absorption", "method": {"name": "r²SCAN+rVV10 by independent particles, moved to HSE06's gap, without excitons, local fields, phonons or spin–orbit coupling", "program": "dft", "known_error": "In our tests on 54 crystals with direct gaps over 1.2 eV, it missed the refractive index measured below the gap by 3% on average, while Abbe numbers were about a quarter too high, and absorption near the edge was often only half the measured."}, "notes": ["Local fields would lower the index and the absorption most for light polarised perpendicular to its layers. In our tests on four layered semiconductors, that index less the one within the layers was 0.2 to 0.6 too high, so a large birefringence may be half the real one, and a small one many times too small or of the wrong sign.", "The onsets share the error of HSE06's gap. In our tests on 80 compounds of Cu or Ag, HSE06 missed the measured gap by 0.35 eV on average, and was usually too narrow.", "Coordinates of k are in the reciprocal axes of the conventional cell.", "The remaining notes are on the crystal's structure and ground state.", "r²SCAN+rVV10 puts Cu's and Ag's filled d levels too high, so such a compound's gap is typically 0.6 to 1.1 eV too narrow, and can close."], "caution": "Some of these results are doubtful; see the notes after them.", "structure": {"cell": {"a": 7.382, "b": 4.701, "c": 11.315, "beta": 119.38}, "sites": [["Cu", "4e", 0.1837, 0.2062, 0.2468], ["S", "4e", 0.309, -0.0208, 0.6594], ["S", "4e", 0.4374, 0.6125, 0.8356], ["Cl", "4e", 0.1091, 0.0435, 0.89]], "relaxed_in": "r²SCAN+rVV10", "starting_structure": "a calculated one from the Open Quantum Materials Database"}, "values": {"refractive_index_at_long_wavelengths": 2.65, "electronic_permittivity": 7.14, "refractive_index_at_589_nm": 3.56, "refractive_index_at_589_nm_by_polarisation": {"perpendicular to the ab plane": 2.59, "along b": 3.49, "along a": 4.61}, "birefringence_at_long_wavelengths": 0.76, "birefringence_at_589_nm": 2.019, "abbe_number": null, "onset_of_direct_absorption_at_1_per_μm_eV": 1.9, "onset_above_band_gap_eV": 0.04, "onset_of_direct_absorption_at_10_per_μm_eV": 2.11, "direct_absorption_at_589_nm_per_μm": 9.3, "efficiency_of_an_ideal_solar_cell_0.5_μm_thick_by_direct_absorption_percent": 24.2}, "ground_state": {"method": "r²SCAN+rVV10", "program": "dft", "energy_above_hull_meV_per_atom": 0, "magnetic_order": "none"}, "notes_on_the_results": {"notes": ["Every transition is moved up by 0.72 eV, which makes the least direct gap 1.86 eV, as in HSE06. That is also its band gap.", "The transition across r²SCAN+rVV10's least direct gap, at a point near k = (0.42, 0, −0.49), is weak: its Kane energy 2|p|²/m is 0.15 eV, as a mean over polarisations. That is summed over the 2 transitions within about 0.03 eV of the lowest. The first transition at that point whose mean Kane energy is 1 eV or more lies 2.61 eV higher.", "Some polarisation reaches 1 per μm at 1.87 eV, and at 2.11 eV all of them do, a spread of 0.25 eV. The first polarisation lies along b and the last nearly perpendicular to the ab plane, 90° apart.", "Up to 9 eV, the mean ε₂, smoothed by 0.1 eV, has peaks of 12 at 2.8 eV and 3.9 at 7.2 eV.", "Light of 589 nm lies above the direct gap, so the index there is the real part of a complex one, which we haven't tested and which can change fast with the wavelength. The mean index rises by 0.2277 from 656 to 486 nm, for an Abbe number of 11.2, which doesn't count, since the crystal absorbs at or near those wavelengths.", "The mean indices, the absorption, its onsets and the efficiency are from n and k averaged over the three principal polarisations, whose permittivities are the eigenvalues of the complex tensor. The electronic permittivity is the mean of those eigenvalues in the static limit, and so needn't be the mean index squared. At 589 nm the three polarisations have indices of 2.59, 3.49 and 4.61, and coefficients 4πk/λ of 0.85, 7.4 and 20 per μm. The onsets that are given for single polarisations are for linear ones, which needn't be these. Where the polarisations differ much, a real film or powder can be far from their mean, depending on its grains' size and orientation.", "Sunlight (AM1.5G) offers 18.0 mA/cm² above the band gap of 1.86 eV, of which a film 500 nm thick on a mirror, with no reflection at its front, absorbs 16.9. With only the radiative loss of a perfect absorber with that gap, a film's efficiency would be 24.2%."]}, "run_times": {"this_property": ["HSE06 single point with band energies (16 atoms, 50 k-points, bands at 10 k-points): 32 s on 16 vCPUs (AMD EPYC).", "r²SCAN+rVV10 single point with independent-particle optics (16 atoms, 48 k-points, 24-point k-mesh for the optics, 141 bands, k·p interpolation between the k-points): 73 s on 4 vCPUs (Intel Xeon).", "r²SCAN+rVV10 single point with independent-particle optics (16 atoms, 48 k-points, 1 k-point for the optics, 24 empty bands): 50 s on 4 vCPUs (Intel Xeon).", "Together these used 17 vCPU-minutes."]}}